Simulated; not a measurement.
{"formula": "Rb2YBiTe4", "space_group": "P2/m", "property": "electric field gradients and quadrupole couplings", "method": {"name": "r²SCAN+rVV10", "program": "dft", "known_error": "In our tests on 74 crystals, 83 quadrupole couplings of various elements lay typically 10% from the measured ones, and within 25% four times in five, though small ones can be far off."}, "notes": ["The gradients are for atoms at rest. Vzz is the tensor's principal value of largest size. A coupling is the size of eQVzz/h, for the isotope's tabulated quadrupole moment Q (Stone, IAEA, INDC(NDS)-0833, 2021, and for Bi arXiv:2503.19488). A site's number counts its element's sites in the structure's order. The gradients are calculated with harder PAW data than usual, which can change the gradients at elements other than Bi by about a tenth.", "Spin–orbit coupling is left out, which can move the gradients at and beside Bi and Te. In our tests it moved some heavy elements' by next to nothing, and Bi's in Bi₂Se₃ by over half.", "The remaining notes are on the crystal's structure and ground state.", "Without spin–orbit coupling, the gap in r²SCAN+rVV10 of a compound of Pb, Bi or Po can be far wider than the real one, as it is in PbTe and Bi₂Te₃.", "With spin–orbit coupling a gap in r²SCAN+rVV10 is usually too narrow, so it needn't be nearer the real one than the gap without."], "structure": {"cell": {"a": 7.885, "b": 4.522, "c": 8.824, "beta": 107.09}, "sites": [["Rb", "1a", 0, 0, 0], ["Rb", "1e", 0.5, 0.5, 0], ["Y", "1f", 0, 0.5, 0.5], ["Bi", "1g", 0.5, 0, 0.5], ["Te", "2m", 0.2301, 0, 0.7021], ["Te", "2n", 0.2607, 0.5, 0.2959]], "relaxed_in": "r²SCAN+rVV10", "starting_structure": "a calculated one from the Alexandria database"}, "values": {"sites": {"Rb1": {"Vzz_1e21_V_per_m2": -3.18, "asymmetry": 0.07, "isotope": "87Rb", "quadrupole_coupling_size_MHz": 10.3, "highest_NQR_line_MHz": 5.14}, "Rb2": {"Vzz_1e21_V_per_m2": -3.34, "asymmetry": 0.04, "isotope": "87Rb", "quadrupole_coupling_size_MHz": 10.8, "highest_NQR_line_MHz": 5.39}, "Y": {"Vzz_1e21_V_per_m2": 0.88, "asymmetry": 0.72}, "Bi": {"Vzz_1e21_V_per_m2": 5.56, "asymmetry": 0.49, "Vzz_axis": "at 37° to its shortest bond (to Te)", "isotope": "209Bi", "quadrupole_coupling_size_MHz": 56.7, "highest_NQR_line_MHz": 9.27}, "Te1": {"Vzz_1e21_V_per_m2": 20.3, "asymmetry": 0.08}, "Te2": {"Vzz_1e21_V_per_m2": -20.8, "asymmetry": 0.18}}}, "ground_state": {"method": "r²SCAN+rVV10", "program": "dft", "energy_above_hull_meV_per_atom": 3, "magnetic_order": "none"}, "notes_on_the_results": {"notes": ["By Löwdin's projections, Bi's p orbital along the axis of Vzz holds 0.80 electrons, and the two across it 0.83 each on average. These counts move charge from anions to cations, so they compare only between sites with like neighbours, and to about 0.03 electron. In our tests an imbalance of under 0.2 electron followed the gradient poorly."]}, "run_times": {"this_property": ["r²SCAN+rVV10 single point with electric field gradients (8 atoms, 140 k-points, 800 eV cutoff): 96 s on 4 vCPUs (Intel Xeon).", "r²SCAN+rVV10 single point (8 atoms, 140 k-points): 40 s on 4 vCPUs (Intel Xeon).", "Together these used 9.1 vCPU-minutes."]}}